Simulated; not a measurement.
{"title": "Diffusion of Li through Cu, by vacancies", "series": ["Guests in Cu, on the host's site", "Li in elemental metals, on the host's site"], "method": "Plane-wave PAW DFT in our DFT code, in a neutral periodic cell of the ideal crystal, of fixed size, at 0 K, with no zero-point energy or spin–orbit coupling. The learned potential PET-MAD-S 1.6 proposed starting structures, and gives none of the values. r²SCAN relaxed them with quicker settings: a 2×2×2 k-mesh, a smearing of 0.2 eV, coarser grids, larger cores for a host's late metals, and plane waves that fade out around 390 eV. r²SCAN's energies are single points at those structures, on a 6×6×6 mesh (interpolated from a coarser one) with that cutoff at 450 eV and a search for lower electronic and magnetic states, and are extrapolated from a smearing of 0.1 eV to none. PBEsol, RPBE and optB86b-vdW gave single points on the coarse mesh, with spin only where r²SCAN has moments and with those structures stretched to each one's own lattice, and take r²SCAN's correction for the mesh.", "search": "The potential found 3 forms and tried 17 paths between them. r²SCAN then made 4 relaxations, screened the saddles that could matter by single points, and made 4 climbing-image elastic bands, from bent starts. No saddle's vibrations were calculated. The search allows one vacancy, within 4.6 Å of the guest, and at most one host atom on a wrong site, so it leaves out clusters of vacancies. This is diffusion through the perfect lattice, while in a real film grain boundaries are often much faster.", "definitions": "The migration barrier is the highest saddle of the lowest path found on which the guest can travel without end, over the defect's lowest form. The pair has to travel as a whole, so the vacancy must also get round the guest, or leave it and come back. A binding energy is positive where the two attract. The activation energies are the highest saddle over the lone guest on its site, with and without the cost of making the vacancy, and hold at low temperature while few guests are paired. But where a vacancy costs less than the binding energy, most guests on these sites are paired in equilibrium, so the one with equilibrium vacancies counts from the pair, and equals the migration barrier. Clusters aren't allowed for. A guest that prefers another sort of site has to pay that difference too. A removed host atom joins the host. A relaxation volume is by how much the defect would swell a free crystal, and directions are on the conventional cell's three axes.", "known_errors": "Against measurements, the main method's activation energies were 7% off on average (0.23 eV, and at worst 32% too low, for Pt in Pt) for self-diffusion in 9 metals, and 6% off on average (0.22 eV, and at worst 17% too high, for Al in Zr) for 14 solutes in Ni, W, Ti and Zr. Differences between guests in one host were off by 0.28 eV, which is 74% of their mean size, and 10 of the 11 over 0.3 eV had the right sign. That misses our mark for the differences. The barrier wasn't checked apart from the other terms. In tests, a final mesh 1.6 times as dense moved 9 barriers by 0.01 eV on average (0.4% of their size, and 0.03 eV at most), and 21 vacancies' formation energies by 0.03 eV on average (1.4% of their size, and 0.13 eV at most). Cells of twice the size moved 14 barriers by 0.09 eV on average (3.0% of their size, and 0.39 eV at most), and 12 vacancies' formation energies by 0.07 eV on average (2.3% of their size, and 0.29 eV at most). VASP in our DFT code's place moved 7 barriers by 0.01 eV on average (0.3% of their size, and 0.02 eV at most), and 4 vacancies' formation energies by 0.01 eV on average (0.3% of their size, and 0.02 eV at most). The search can miss a lower path or form. Of 53 routes that a test searched again, twice as hard and with other potentials, 4 ended with a saddle or a resting form over 0.1 eV lower, and 2 with one that much higher, by up to 23% of the barrier. Binding energies are less sure in proportion. The denser mesh moved 7 of them by 0.03 eV on average (9% of their size, and 0.06 eV at most), and the larger cells moved 10 by 0.04 eV (10%, and 0.14 eV at most).", "host": {"name": "Cu", "structure": "face-centred cubic", "space_group": "Fm-3m (225)", "r²SCAN lattice constants, Å": [3.576, 3.576, 3.576], "r²SCAN bulk modulus, GPa": 162, "supercell": "108 sites, at least 10.73 Å from their images"}, "values": {"migration barrier, eV": {"r²SCAN": 0.77, "PBEsol": 0.79, "RPBE": 0.64, "optB86b-vdW": 0.7}, "vacancy's formation energy, eV": {"r²SCAN": 1.16, "PBEsol": 1.25, "RPBE": 0.96, "optB86b-vdW": 1.14}, "activation energy with equilibrium vacancies, eV": {"r²SCAN": 1.89, "PBEsol": 2.0, "RPBE": 1.57, "optB86b-vdW": 1.81}, "binding energy of the lowest pair, eV": {"r²SCAN": 0.04, "PBEsol": 0.04, "RPBE": 0.03, "optB86b-vdW": 0.03}, "activation energy at a fixed concentration of vacancies, eV": {"r²SCAN": 0.73, "PBEsol": 0.75, "RPBE": 0.61, "optB86b-vdW": 0.67}, "r²SCAN binding energy of a pair 4.38 Å apart, eV": 0.0, "the path's highest hop that moves the guest": {"in which": "the guest moves 2.25 Å", "its top over the lowest pair, eV": {"r²SCAN": 0.3, "PBEsol": 0.32, "RPBE": 0.28, "optB86b-vdW": 0.29}}, "directions": "That barrier is for travel in all three dimensions.", "agreement": "r²SCAN, PBEsol, RPBE and optB86b-vdW put the migration barrier from 0.64 to 0.79 eV, a spread of 19% of r²SCAN's value."}, "rates": {"about": "Each is log₁₀ of a rate in s⁻¹, as ν exp(−E/kT) with that functional's energy. ν is 3.1 THz, the frequency in a sine-shaped well of the limiting hop's r²SCAN height, length and mass. That leaves out the entropy and the number of equivalent hops, which can add two or more decades, and an error of 0.1 eV is 0.75 decades at 400 °C.", "one pair's passages over the highest saddle": {"100 °C": {"r²SCAN": 2.1, "PBEsol": 1.8, "RPBE": 3.8, "optB86b-vdW": 3.0}, "400 °C": {"r²SCAN": 6.7, "PBEsol": 6.6, "RPBE": 7.7, "optB86b-vdW": 7.2}, "800 °C": {"r²SCAN": 8.9, "PBEsol": 8.8, "RPBE": 9.5, "optB86b-vdW": 9.2}}, "one guest atom's, with equilibrium vacancies": {"100 °C": {"r²SCAN": -13.0, "PBEsol": -14.6, "RPBE": -8.8, "optB86b-vdW": -12.0}, "400 °C": {"r²SCAN": -1.7, "PBEsol": -2.5, "RPBE": 0.7, "optB86b-vdW": -1.1}, "800 °C": {"r²SCAN": 3.6, "PBEsol": 3.1, "RPBE": 5.1, "optB86b-vdW": 4.0}}}, "the lowest form, in r²SCAN": {"form": "The guest is on a site of Cu, 0.14 Å from its centre. Empty site: Cu (2.4 Å from the guest).", "guest's nearest atoms' distances, Å": {"Cu": [2.5, 2.5, 2.5, 2.5, 2.54, 2.54, 2.59, 2.59, 2.59, 2.59, 2.65]}, "guest's Bader charge, e": 0.84, "guest's Bader volume, Å³": 3.1, "guest's moment, μB": 0.0, "relaxation volume, Å³": -2.6, "atoms around the guest (x y z from it, Å)": "Cu -0.10 -1.82 1.71; Cu 1.71 -1.83 -0.10; Cu -0.10 1.83 1.71; Cu 1.71 1.83 -0.10; Cu -1.88 0.00 1.70; Cu 1.70 0.00 -1.88; Cu -1.88 -1.79 -0.09; Cu -0.09 -1.79 -1.88; Cu -0.09 1.79 -1.88; Cu -1.88 1.79 -0.09; Cu -1.88 0.00 -1.88; Cu -0.08 0.00 3.44; Cu 3.44 0.00 -0.08"}, "the highest saddle, in r²SCAN": {"on a hop in which": "an atom of Cu moves 2.46 Å", "that atom's nearest atoms' distances, Å": {"Cu": [2.33, 2.33, 2.34, 2.35, 2.7, 2.73, 2.76, 2.76]}, "guest's nearest atoms' distances, Å": {"Cu": [2.48, 2.49, 2.5, 2.51, 2.54, 2.55, 2.59, 2.59, 2.61, 2.62, 2.65, 3.19]}, "guest's Bader charge, e": 0.84, "guest's Bader volume, Å³": 3.1, "guest's moment, μB": 0.0, "relaxation volume, Å³": -0.9, "atoms around the guest (x y z from it, Å)": "Cu 1.73 1.78 -0.04; Cu -0.09 -1.82 1.70; Cu -0.25 1.85 1.66; Cu 1.73 -1.82 -0.10; Cu -1.92 -0.03 1.67; Cu 1.72 -0.01 -1.89; Cu -0.06 1.77 -1.89; Cu -1.86 -1.81 -0.11; Cu -0.06 -1.80 -1.90; Cu -1.91 1.78 -0.14; Cu -1.85 -0.02 -1.90; Cu 1.70 0.91 2.54; Cu 3.46 -0.01 -0.08; Cu -0.22 -0.05 3.47"}, "path": {"about": "Energies here are r²SCAN's with the quicker settings, over form A, which is the lowest with the final ones. These hops can be repeated without end, and each round advances the guest by 1.26 Å along [1 -1 0] on average.", "forms": {"A": {"energy, eV": 0.0, "form": "The guest is on a site of Cu, 0.14 Å from its centre. Empty site: Cu (2.4 Å from the guest)."}, "B": {"energy, eV": 0.05, "form": "The guest is on a site of Cu, 0.01 Å from its centre. Empty site: Cu (4.4 Å from the guest)."}}, "hops": [{"from": "A", "to": "B", "in which": "an atom of Cu moves 2.46 Å", "top, eV": 0.78}, {"from": "B", "to": "A", "in which": "an atom of Cu moves 2.46 Å", "top, eV": 0.78}, {"from": "A", "to": "A", "in which": "the guest moves 2.25 Å", "top, eV": 0.29}]}, "run_times": ["r²SCAN relaxation of the perfect supercell, in our DFT code (108 atoms): 44 s on 16 vCPUs (AMD EPYC).", "r²SCAN single points at the full cutoff, on the fine mesh with a search for lower electronic states, and on the coarse mesh, in our DFT code, 7 runs (107 to 108 atoms): 1,028 to 1,904 s each on 16 vCPUs (AMD EPYC).", "single points in PBEsol, RPBE, optB86b-vdW, in our DFT code, 4 runs (107 to 108 atoms): 155 to 1,661 s each on 8 vCPUs (AMD EPYC, Intel Xeon).", "relaxations of a reference crystal or molecule in each functional, in our DFT code, 4 runs (1 to 2 atoms): 7 to 16 s each on 8 vCPUs (AMD EPYC, Intel Xeon).", "a search for forms and paths with the learned potential PET-MAD-S 1.6, which only proposes structures (107 atoms): 374 s on 8 vCPUs (AMD EPYC).", "a stretch of the search for the lowest path, which is many r²SCAN relaxations and elastic bands, in our DFT code (107 atoms): 945 s on 16 vCPUs (AMD EPYC).", "r²SCAN single points at the full cutoff, on the fine mesh with a search for lower electronic states, and on the coarse mesh, in our DFT code (107 atoms): 896 s on 32 vCPUs (AMD EPYC).", "a search for single sites' forms with the learned potential PET-MAD-S 1.6, which only proposes structures, 2 runs (107 to 108 atoms): 120 to 131 s each on 4 vCPUs (AMD EPYC).", "r²SCAN relaxations of one site, in our DFT code, 2 runs (107 to 108 atoms): 48 to 57 s each on 8 vCPUs (AMD EPYC)."]}